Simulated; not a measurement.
{"formula": "Fe9Co7", "space_group": "Pm-3m", "property": "plasma frequency and Fermi velocity", "method": {"name": "r²SCAN", "program": "The DFT code and BoltzTraP2 26.3.1", "known_error": "In our tests on 28 metals, its plasma frequencies missed the measured ones by 13% in the median and were mostly too high, most of all in the magnets Fe and FeSn, at 1.7 and 2.6 times the measured."}, "notes": ["BoltzTraP2 interpolated the bands from 285 irreducible k-points. The sums over the Fermi surface are at 300 K, without spin–orbit coupling. The plasma frequency is Drude's, unscreened. All electrons are taken to have one mean free path λ, which isn't calculated. Correlations that make electrons heavier are left out.", "These are the figures of the magnetic order that is given, and can change much with that order.", "The remaining notes are on the crystal's structure and ground state.", "r²SCAN can give a metal moments that are too large, or that the real one lacks, and can choose the wrong order."], "values": {"plasma_frequency_eV": 6.38, "rms_fermi_velocity_1e5_m_per_s": 9.35, "resistivity_times_mean_free_path_1e-16_ohm_m2": 12.7, "spin_polarisation_of_current_percent": 89}, "structure": {"cell": {"a": 5.677}, "sites": [["Fe", "1a", 0, 0, 0], ["Fe", "8g", 0.2504, 0.2504, 0.2504], ["Co", "1b", 0.5, 0.5, 0.5], ["Co", "3c", 0, 0.5, 0.5], ["Co", "3d", 0.5, 0, 0]], "relaxed_in": "r²SCAN", "starting_structure": "a calculated one from the Materials Project"}, "ground_state": {"method": "r²SCAN", "program": "dft", "energy_above_hull_meV_per_atom": 0, "magnetic_order": "ferromagnetic"}, "notes_on_the_results": {"notes": ["The mean plasma frequency is 6.21 eV for the majority spin and 1.47 eV for the minority spin, which add in squares. In these sums the two spins have 0.13 and 0.07 states per eV and atom, with root-mean-square velocities of 11.4 and 3.58 × 10⁵ m/s. With one relaxation time, the current's spin polarisation is 89%, in favour of the majority spin."]}, "run_times": {"this_property": ["r²SCAN single point with band energies, 11 runs (16 atoms, 500 k-points, spin-polarised): from 17 s (bands at 55 k-points) to 49 s (bands at 160 k-points) on 16 vCPUs (AMD EPYC), summing to 5.9 min.", "BoltzTraP2, band interpolation and Boltzmann transport, 4 runs (16 atoms, 20 bands): from 35 s (140 irreducible k-points) to 43 s (28 irreducible k-points) on 4 vCPUs (Intel Xeon), summing to 2.6 min.", "Together these used 1.7 vCPU-hours."]}}